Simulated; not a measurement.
{"formula": "LaSbS2Br2", "space_group": "P2_1/c", "property": "a calculation that gave no result", "of": "the band gap in LAK, TASK, mTASK or HLE17, semilocal stand-ins for a hybrid", "method": {"name": "a meta-GGA made for gaps, starting from the crystal as relaxed in r²SCAN+rVV10", "program": "VASP 6.6.1", "settings": {"functional": "mTASK"}, "in_general": "Each meta-GGA is self-consistent on the ground state's structure and magnetic order, without spin–orbit coupling. Against measured gaps, our mean signed errors for s–p semiconductors and for insulators over 4.5 eV were: TASK +0.1 and −0.5 eV, mTASK +0.4 and +0.5, LAK −0.2 and −2.4, HLE17 −0.3 and −1.7, and r²SCAN −0.6 and −2.5. All were low for oxides with empty d shells, and TASK averaged −0.7 in oxides and fluorides. VASP gives the levels, and our own scripts find the band edges. Any check in GPAW calls Libxc through a wrapper of our own for LAK and HLE17, and makes some of its PAW files afresh."}, "notes": ["Its times may leave out other runs that it had begun."], "structure": {"cell": {"a": 8.796, "b": 9.226, "c": 17.235, "beta": 104.43}, "sites": [["La", "4e", 0.1125, 0.1307, 0.2354], ["La", "4e", 0.3775, 0.6239, 0.256], ["Sb", "4e", 0.2277, 0.6584, 0.9462], ["Sb", "4e", 0.2328, 0.0464, 0.9569], ["S", "4e", 0.0287, 0.6498, 0.4492], ["S", "4e", 0.1613, 0.6699, 0.8017], ["S", "4e", 0.1644, 0.0703, 0.8121], ["S", "4e", 0.4262, 0.6481, 0.4483], ["Br", "4e", 0.0532, 0.617, 0.1261], ["Br", "4e", 0.3375, 0.5668, 0.6573], ["Br", "4e", 0.3419, 0.1801, 0.6647], ["Br", "4e", 0.4223, 0.1208, 0.3685]], "relaxed_in": "r²SCAN+rVV10", "starting_structure": "a measured one from the Crystallography Open Database"}, "notes_on_the_results": {"notes": ["It was stopped before it finished."]}, "run_times": {"this_calculation": ["VASP, mTASK ground state and band-edge search, unfinished (48 atoms, 12 k-points): 7.5 h on 16 vCPUs (AMD EPYC)."]}}